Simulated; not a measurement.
{"formula": "CaHAsO4·2H2O", "space_group": "Cc", "property": "dielectric response", "method": {"name": "r²SCAN perturbation theory for the field, and r²SCAN+rVV10 finite displacements for the vibrations, at 0 K", "program": "dft"}, "notes": ["Harmonic stretches of bonds to H lie several per cent above the real ones.", "Any group that turns in the real crystal, and would add to the static permittivity, is held here in one orientation.", "The indices and the reflectance, at normal incidence, hold well below the gap and above the vibrations, and the polarisability is by Clausius and Mossotti's relation. A single permittivity is a mean over directions, and the single index and the reflectance follow from the mean electronic permittivity. The principal indices are listed lowest first, and the birefringence is their spread.", "Tensors have x along a and y in the plane of a and b, and a Born tensor is that of the atom at its site's listed position, with a row for each direction of the field. An element's sites are numbered in the structure's order.", "The listed frequencies are harmonic, at Γ and transverse, with each degenerate set given once. Stability away from Γ wasn't calculated.", "The static permittivity is for a cell that keeps its shape, so it leaves out any part from a piezoelectric strain.", "The remaining notes are on the crystal's structure and ground state.", "The gap in r²SCAN+rVV10 is typically 20 to 30% too narrow, by our tests."], "caution": "The crystal's structure or ground state is in some doubt; see the notes after the results.", "values": {"static_permittivity": 6.48, "electronic_permittivity": 2.61, "ionic_permittivity": 3.87, "refractive_index": 1.62, "principal_refractive_indices": [1.605, 1.62, 1.621], "birefringence": 0.016, "reflectance_below_the_gap": 0.055, "electronic_polarisability_Å3_per_formula_unit": 10.5, "static_permittivity_tensor": [[8.05, 0, -0.5], [0, 5.36, 0], [-0.5, 0, 6.04]], "electronic_permittivity_tensor": [[2.62, 0, -0.01], [0, 2.63, 0], [-0.01, 0, 2.58]], "born_charges_e": [{"site": "Ca", "mean": 2.43, "tensor": [[2.7, -0.06, -0.1], [0.04, 2.16, -0.01], [-0.02, 0.04, 2.43]]}, {"site": "H1", "mean": 0.53, "tensor": [[0.62, 0.11, 0.21], [0.05, 0.36, 0.04], [0.16, 0.07, 0.59]]}, {"site": "H2", "mean": 0.69, "tensor": [[0.35, -0.23, 0.01], [-0.16, 1.44, 0.12], [0.03, 0.03, 0.28]]}, {"site": "H3", "mean": 0.61, "tensor": [[0.47, -0.12, -0.21], [-0.2, 0.35, 0.31], [-0.3, 0.22, 1.01]]}, {"site": "H4", "mean": 0.62, "tensor": [[0.36, 0.05, -0.04], [-0.02, 1.18, -0.05], [-0.02, 0.09, 0.33]]}, {"site": "H5", "mean": 0.68, "tensor": [[0.3, -0.19, 0.17], [0, 0.8, -0.55], [-0.05, -0.64, 0.96]]}, {"site": "As", "mean": 3.11, "tensor": [[3.29, -0.09, 0.02], [0.09, 2.93, 0.21], [0.13, 0.05, 3.1]]}, {"site": "O1", "mean": -1.58, "tensor": [[-1.86, 0.23, 0.28], [0.28, -1.35, -0.33], [0.31, -0.38, -1.52]]}, {"site": "O2", "mean": -1.47, "tensor": [[-1.1, -0.04, -0.39], [-0.13, -1.49, 0.09], [-0.32, 0.02, -1.81]]}, {"site": "O3", "mean": -1.26, "tensor": [[-1.01, 0.27, -0.06], [0.26, -1.42, -0.09], [-0.03, 0.01, -1.34]]}, {"site": "O4", "mean": -1.11, "tensor": [[-1.0, -0.01, -0.12], [0, -1.37, 0.04], [-0.08, 0.1, -0.95]]}, {"site": "O5", "mean": -1.58, "tensor": [[-1.44, -0.23, 0.05], [-0.27, -1.87, -0.39], [0, -0.32, -1.43]]}, {"site": "O6", "mean": -1.69, "tensor": [[-1.68, 0.39, 0.19], [0.3, -1.73, -0.26], [0.18, -0.09, -1.65]]}], "infrared_active_frequencies_cm-1": [87, 97, 103, 104, 118, 120, 129, 138, 142, 160, 163, 181, 185, 193, 194, 200, 211, 215, 217, 226, 247, 264, 264, 280, 289, 294, 317, 337, 337, 354, 368, 375, 385, 401, 418, 420, 450, 494, 532, 572, 588, 626, 662, 690, 690, 700, 725, 820, 827, 834, 841, 851, 854, 880, 887, 896, 898, 906, 907, 1214, 1229, 1636, 1667, 1678, 1712, 3002, 3031, 3259, 3273, 3312, 3338, 3519, 3526, 3568, 3575], "permittivity_that_each_adds": [0.02, 0.33, 0.02, 0.0, 0.0, 0.08, 0.01, 0.13, 0.03, 0.35, 0.01, 0.0, 0.0, 0.26, 0.1, 0.01, 0.18, 0.01, 0.21, 0.04, 0.23, 0.35, 0.12, 0.0, 0.01, 0.01, 0.01, 0.11, 0.01, 0.11, 0.0, 0.21, 0.02, 0.01, 0.03, 0.07, 0.02, 0.21, 0.0, 0.02, 0.0, 0.01, 0.02, 0.0, 0.05, 0.01, 0.04, 0.04, 0.06, 0.0, 0.02, 0.01, 0.03, 0.0, 0.02, 0.03, 0.01, 0.0, 0.05, 0.01, 0.0, 0.0, 0.0, 0.0, 0.0, 0.02, 0.02, 0.01, 0.01, 0.01, 0.01, 0.0, 0.01, 0.01, 0.01], "other_optical_frequencies_cm-1": [], "highest_polar_longitudinal_frequency_cm-1": 3604}, "measured": ["Measured: refractive index 1.589 (pharmacolite, monoclinic, at 589 nm).", "Measured: refractive index 1.589 (pharmacolite, at 589 nm, single listed index).", "Measured: refractive index 1.589 (pharmacolite, at 589 nm, single listed value)."], "structure": {"cell": {"a": 6.506, "b": 15.32, "c": 5.922, "beta": 121.09}, "sites": [["Ca", "4a", 0, 0.1714, 0], ["H", "4a", 0.0929, 0.4337, 0.1073], ["H", "4a", 0.2487, 0.0095, 0.3468], ["H", "4a", 0.2353, 0.085, 0.5176], ["H", "4a", 0.2625, 0.4899, 0.7695], ["H", "4a", 0.2982, 0.3344, 0.9051], ["As", "4a", 0.4806, 0.1753, 0.9844], ["O", "4a", 0.0878, 0.2792, 0.3113], ["O", "4a", 0.2363, 0.374, 0.7485], ["O", "4a", 0.2505, 0.0737, 0.3628], ["O", "4a", 0.2514, 0.4466, 0.2585], ["O", "4a", 0.2633, 0.1012, 0.8289], ["O", "4a", 0.374, 0.2494, 0.109]], "relaxed_in": "r²SCAN+rVV10", "starting_structure": "a measured one from the Crystallography Open Database"}, "ground_state": {"method": "r²SCAN+rVV10", "program": "dft", "energy_above_hull_meV_per_atom": 1, "magnetic_order": "none"}, "notes_on_the_results": {"notes": ["Light that passes straight through the layers has indices of 1.605 and 1.620, which differ by 0.015.", "For a field straight across the layers the static permittivity is 5.36. Of the 3.87 that the ions add to the mean permittivity, 0.35 comes from the vibration at 160 cm⁻¹ (kinetic energy 75% O and 19% Ca), 0.35 from that at 264 cm⁻¹ (71% O and 23% Ca) and 0.33 from that at 97 cm⁻¹ (90% O). The polar vibrations' mean frequency, weighted by what each adds and taken over inverse squares, is 194 cm⁻¹.", "The lowest optical vibration's kinetic energy is 82% O and 12% As, and the highest one's 93% H.", "The remaining notes are on the crystal's structure and ground state.", "Learned potentials relaxed some other structures of this formula and put them higher, and DFT didn't calculate them, so one may still be lower."], "on_the_method": {"known_error": "In our tests against measurements, in r²SCAN, electronic permittivities of main-group and closed-shell compounds were typically 4% too high (65 crystals), and static ones under 20 were 4% off (85, mostly measured at room temperature), but no tested crystal was molecular or hydrogen-bonded."}}, "run_times": {"this_property": ["r²SCAN+rVV10 finite-difference Γ-point phonons with their ground state (26 atoms, 40 k-points): 3.3 min on 16 vCPUs (AMD EPYC).", "r²SCAN DFPT permittivity and Born charges with their ground state (26 atoms, 40 k-points, further k-points of its own for the field's response): 18 s on 16 vCPUs (AMD EPYC).", "Together these used 58 vCPU-minutes."]}}